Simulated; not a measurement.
{"formula": "Ba3Pd4Ag2", "space_group": "C2/m", "property": "plasma frequency and Fermi velocity", "method": {"name": "r²SCAN", "program": "The DFT code and BoltzTraP2 26.3.1", "known_error": "In our tests on 28 metals, its plasma frequencies missed the measured ones by 13% in the median and were mostly too high, most of all in the magnets Fe and FeSn, at 1.7 and 2.6 times the measured."}, "notes": ["BoltzTraP2 interpolated the bands from 5305 irreducible k-points. The sums over the Fermi surface are at 300 K, without spin–orbit coupling. The plasma frequency is Drude's, unscreened. All electrons are taken to have one mean free path λ, which isn't calculated. Correlations that make electrons heavier are left out."], "structure": {"cell": {"a": 11.911, "b": 4.615, "c": 9.118, "beta": 103.77}, "sites": [["Ba", "2a", 0, 0, 0], ["Ba", "4i", 0.339, 0, 0.3272], ["Pd", "4i", 0.0591, 0, 0.3939], ["Pd", "4i", 0.2772, 0, 0.9484], ["Ag", "4i", 0.3827, 0, 0.7192]], "relaxed_in": "r²SCAN", "starting_structure": "a calculated one from the Alexandria database"}, "values": {"plasma_frequency_eV": 3.46, "rms_fermi_velocity_1e5_m_per_s": 5.74, "resistivity_times_mean_free_path_1e-16_ohm_m2": 24.6, "lowest_plasma_frequency_eV": 2.42, "highest_plasma_frequency_eV": 4.2, "resistivity_times_mean_free_path_along_best_axis_1e-16_ohm_m2": 17.3, "resistivity_times_mean_free_path_along_worst_axis_1e-16_ohm_m2": 58.0}, "ground_state": {"method": "r²SCAN", "program": "dft", "energy_above_hull_meV_per_atom": 94, "magnetic_order": "none"}, "notes_on_the_results": {"notes": ["The plasma frequency is 4.20 eV at 14° from [10−1], 3.53 along b and 2.42 at 2° from [101], with a root mean square of 3.46. On their own k-mesh, these sums have 0.38 states per eV and atom at the Fermi level.", "The resistivity times λ is 17.3 × 10⁻¹⁶ Ω m² at 15° from [10−1], 21.4 along b and 58.0 along [101], with a harmonic mean of 24.6."]}, "run_times": {"this_property": ["r²SCAN single point with band energies, 14 runs (9 atoms, 200 k-points): from 23 s (bands at 320 k-points) to 86 s (bands at 1,061 k-points) on 16 vCPUs (Intel Xeon), summing to 10 min.", "BoltzTraP2, band interpolation and Boltzmann transport, 4 runs (9 atoms, 4 bands): from 4 s (86 irreducible k-points) to 13 s (1,842 irreducible k-points) on 4 vCPUs (AMD EPYC), summing to 25 s.", "BoltzTraP2, band interpolation and Boltzmann transport (9 atoms, 4 bands, 5,305 irreducible k-points): 64 s on 32 vCPUs (Intel Xeon).", "Together these used 3.4 vCPU-hours."]}}